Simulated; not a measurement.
{"material": "amorphous Al₀.₅Ta₀.₅O₁.₄₅N₀.₃₆ on GaN", "family": "amorphous insulators on GaN and silicon carbide", "design": {"channel": "GaN", "host": "Al", "guest": "Ta", "share": 0.5, "nitrogen": 0.2}, "what": "one cell of amorphous Al₀.₅Ta₀.₅O₁.₄₅N₀.₃₆", "formula": "Al19Ta19N14O55", "method": "Quenched from the melt with the learned potential PET-MAD, which also gave the vibrations, and relaxed with its cell in r²SCAN (our DFT code). The gap with vibrations is from one snapshot, so its difference from the gap at rest is noisy. A gap is at Γ. It passes over one filled level for every 20 anions, and up to as many empty ones that are spread over fewer than ten atoms. The optical permittivity is from r²SCAN in VASP.", "check_against_measurements": {"summary": "Barriers for holes were compared with 18 photoemission values from three groups, mostly of simple oxides on GaN. A change of insulator within one group's values was 0.63 eV off, against 1.03 eV for predicting no change, but among the metal oxides alone it was hardly better than predicting no change. Barriers for electrons failed the same check (1.6 eV off, no better than no change), and oxynitrides, the interface's own dipole and the other properties are unchecked.", "properties": {"barrier for holes": {"bar": "missed, with an error in a change of 0.63 eV, where 0.5 was allowed and predicting no change gives 1.03", "least_change_taken_as_resolved": "0.65 eV"}}, "failed": {"barrier for electrons": "an error in a change of 1.63 eV, against a bar of 0.50 and 1.60 for predicting no change"}}, "caveats": ["The hybrid's gaps of these glasses can miss those of real films by about 2 eV either way. Silica's is 9.9 eV against a measured 8.9 (Afanas'ev and Stesmans, 2000), and MgO's barriers on GaN are 2.3 eV for holes and 0.1 for electrons, against a measured 1.2 and 2.8 (Supardan and colleagues, 2019)."], "caution": "Some of these results are doubtful; see the notes after them.", "quench_ps": 14.1, "partly_crystallised": false, "density_g_cm3": 6.003, "optical_permittivity_zz": 4.066, "gap_ev": {"r2scan": 3.373, "hse06": 4.01, "dielectric_dependent_pbe0": 4.734, "dielectric_dependent_pbe0_with_vibrations": 4.542}, "cations": {"Al": {"anions_around": 4.211, "median_bond_angstrom": 1.803}, "Ta": {"anions_around": 5.579, "median_bond_angstrom": 2.002}}, "largest_force_left_ev_angstrom": 0.053, "structure_from_learned_potential": {"lattice_angstrom": [[11.192, 0.0, 0.0], [0.0, 11.192, 0.0], [0.0, 0.0, 11.192]], "sites_fractional": [["O", 0.5578, 0.9045, 0.2038], ["O", 0.5504, 0.1751, 0.8204], ["O", 0.6847, 0.5185, 0.2555], ["O", 0.5815, 0.1629, 0.3126], ["N", 0.6171, 0.3544, 0.1246], ["O", 0.9175, 0.3868, 0.5932], ["Ta", 0.5657, 0.2565, 0.0021], ["Ta", 0.2824, 0.671, 0.4609], ["Ta", 0.2929, 0.8563, 0.9232], ["O", 0.4034, 0.2482, 0.0398], ["Al", 0.6798, 0.1076, 0.7397], ["O", 0.6561, 0.5985, 0.988], ["N", 0.8927, 0.8839, 0.5756], ["Ta", 0.0653, 0.4111, 0.2206], ["Ta", 0.5809, 0.589, 0.5606], ["O", 0.4085, 0.5322, 0.0137], ["Al", 0.3193, 0.985, 0.3119], ["O", 0.8922, 0.9238, 0.9098], ["O", 0.7529, 0.7394, 0.7731], ["O", 0.9832, 0.9415, 0.3614], ["Al", 0.706, 0.8616, 0.2392], ["Al", 0.0482, 0.9572, 0.2214], ["Al", 0.8776, 0.7713, 0.1089], ["O", 0.4193, 0.462, 0.2184], ["N", 0.0601, 0.3326, 0.3673], ["N", 0.3352, 0.2865, 0.3964], ["Al", 0.3023, 0.453, 0.1127], ["O", 0.3244, 0.7978, 0.0754], ["O", 0.1823, 0.5458, 0.177], ["N", 0.983, 0.3334, 0.0954], ["Al", 0.924, 0.3131, 0.4543], ["O", 0.3979, 0.069, 0.1936], ["O", 0.6255, 0.0976, 0.056], ["O", 0.145, 0.7232, 0.3645], ["Ta", 0.0103, 0.0294, 0.9342], ["N", 0.7392, 0.6373, 0.5116], ["Al", 0.4343, 0.8007, 0.1877], ["N", 0.5959, 0.4473, 0.6512], ["O", 0.9489, 0.685, 0.4682], ["Al", 0.3052, 0.5371, 0.8913], ["N", 0.0373, 0.3291, 0.8161], ["O", 0.3684, 0.4793, 0.7614], ["O", 0.8469, 0.1376, 0.9759], ["Ta", 0.6818, 0.3368, 0.2924], ["Ta", 0.3958, 0.0914, 0.7916], ["Al", 0.1595, 0.7157, 0.7339], ["Al", 0.7577, 0.0011, 0.9763], ["O", 0.8228, 0.4998, 0.8162], ["O", 0.7304, 0.9633, 0.3544], ["O", 0.223, 0.308, 0.1642], ["Ta", 0.5722, 0.8344, 0.7733], ["O", 0.1444, 0.1768, 0.9822], ["Al", 0.7827, 0.6299, 0.8959], ["Ta", 0.8209, 0.6007, 0.3577], ["O", 0.2572, 0.0776, 0.6829], ["O", 0.9856, 0.0584, 0.1206], ["O", 0.4673, 0.8027, 0.8954], ["O", 0.797, 0.2183, 0.2353], ["N", 0.7975, 0.7295, 0.2538], ["O", 0.5709, 0.3822, 0.89], ["O", 0.2121, 0.4343, 0.9724], ["O", 0.9764, 0.561, 0.2584], ["Ta", 0.3135, 0.937, 0.5809], ["Al", 0.4144, 0.4394, 0.3724], ["O", 0.2566, 0.4976, 0.4208], ["O", 0.0294, 0.8033, 0.1644], ["O", 0.4493, 0.5877, 0.4426], ["O", 0.0031, 0.6993, 0.7141], ["Ta", 0.8196, 0.014, 0.4842], ["O", 0.3081, 0.2541, 0.8059], ["Al", 0.09, 0.3348, 0.9698], ["Ta", 0.4874, 0.3644, 0.7395], ["O", 0.8221, 0.4078, 0.3781], ["O", 0.5266, 0.6788, 0.1897], ["Ta", 0.8625, 0.7292, 0.6282], ["O", 0.1328, 0.9177, 0.963], ["N", 0.5432, 0.7075, 0.6706], ["O", 0.1584, 0.2909, 0.5916], ["O", 0.6979, 0.0553, 0.5936], ["Ta", 0.466, 0.2057, 0.4504], ["O", 0.0445, 0.0901, 0.7797], ["N", 0.3417, 0.0302, 0.9422], ["Al", 0.0328, 0.8253, 0.456], ["O", 0.7766, 0.2301, 0.7553], ["Ta", 0.2714, 0.1506, 0.0972], ["O", 0.4628, 0.2312, 0.622], ["O", 0.6795, 0.9798, 0.8369], ["O", 0.8893, 0.6748, 0.9942], ["O", 0.8918, 0.1629, 0.4771], ["O", 0.2088, 0.6422, 0.603], ["Ta", 0.5635, 0.5395, 0.1109], ["Al", 0.1981, 0.3505, 0.4521], ["Ta", 0.8797, 0.3612, 0.7497], ["Al", 0.5565, 0.0613, 0.1975], ["O", 0.1611, 0.8873, 0.5268], ["Al", 0.0929, 0.6702, 0.2267], ["N", 0.3753, 0.0398, 0.4548], ["O", 0.3415, 0.8305, 0.3072], ["O", 0.2283, 0.6711, 0.8712], ["O", 0.3798, 0.7892, 0.5325], ["O", 0.243, 0.8512, 0.7492], ["O", 0.192, 0.032, 0.22], ["Al", 0.8942, 0.194, 0.1181], ["O", 0.7756, 0.9003, 0.0998], ["Ta", 0.1556, 0.2201, 0.7375], ["N", 0.4645, 0.9591, 0.7042], ["N", 0.5618, 0.3608, 0.4146]]}, "structure_after_r2scan": {"lattice_angstrom": [[11.173, -0.007, 0.157], [-0.007, 11.012, -0.026], [0.157, -0.026, 11.302]], "sites_fractional": [["O", 0.5561, 0.9067, 0.2102], ["O", 0.5497, 0.1768, 0.8148], ["O", 0.6861, 0.5185, 0.2529], ["O", 0.5756, 0.1667, 0.3111], ["N", 0.6161, 0.3548, 0.1234], ["O", 0.9179, 0.3918, 0.5948], ["Ta", 0.5701, 0.2575, 0.9995], ["Ta", 0.2797, 0.6823, 0.4608], ["Ta", 0.29, 0.8503, 0.9255], ["O", 0.4048, 0.251, 0.036], ["Al", 0.6827, 0.104, 0.7411], ["O", 0.6551, 0.6051, 0.9892], ["N", 0.9001, 0.88, 0.5759], ["Ta", 0.0685, 0.4075, 0.2208], ["Ta", 0.5771, 0.5876, 0.558], ["O", 0.4108, 0.5333, 0.0128], ["Al", 0.3144, 0.9893, 0.3106], ["O", 0.8915, 0.9224, 0.9088], ["O", 0.7517, 0.7382, 0.7716], ["O", 0.9876, 0.941, 0.3664], ["Al", 0.7039, 0.8626, 0.2424], ["Al", 0.0465, 0.9561, 0.2221], ["Al", 0.8772, 0.7704, 0.1091], ["O", 0.4169, 0.4624, 0.2161], ["N", 0.0567, 0.3328, 0.3685], ["N", 0.3305, 0.2916, 0.3997], ["Al", 0.3033, 0.4502, 0.1104], ["O", 0.3264, 0.7999, 0.0774], ["O", 0.1831, 0.5464, 0.1725], ["N", 0.9826, 0.3332, 0.0989], ["Al", 0.9198, 0.316, 0.4571], ["O", 0.3959, 0.0706, 0.1918], ["O", 0.6236, 0.096, 0.054], ["O", 0.1401, 0.7224, 0.3606], ["Ta", 0.0093, 0.0292, 0.9348], ["N", 0.7338, 0.6435, 0.5087], ["Al", 0.4327, 0.8016, 0.19], ["N", 0.6083, 0.4454, 0.6475], ["O", 0.9492, 0.6742, 0.4713], ["Al", 0.3101, 0.536, 0.8918], ["N", 0.0364, 0.3317, 0.8177], ["O", 0.3787, 0.4815, 0.762], ["O", 0.8478, 0.138, 0.9792], ["Ta", 0.6786, 0.3384, 0.2921], ["Ta", 0.3943, 0.0937, 0.7895], ["Al", 0.1624, 0.7145, 0.7338], ["Al", 0.7562, 0.9996, 0.9774], ["O", 0.8218, 0.5012, 0.818], ["O", 0.7329, 0.9629, 0.3581], ["O", 0.2229, 0.3073, 0.163], ["Ta", 0.572, 0.8326, 0.7711], ["O", 0.14, 0.1763, 0.9847], ["Al", 0.7827, 0.6345, 0.8956], ["Ta", 0.8193, 0.6008, 0.3567], ["O", 0.2597, 0.0787, 0.6803], ["O", 0.981, 0.0544, 0.1231], ["O", 0.4653, 0.8028, 0.8932], ["O", 0.7923, 0.2147, 0.2369], ["N", 0.7995, 0.7316, 0.2556], ["O", 0.579, 0.3835, 0.8882], ["O", 0.2152, 0.4325, 0.9709], ["O", 0.9756, 0.56, 0.2579], ["Ta", 0.3205, 0.9351, 0.5809], ["Al", 0.4087, 0.4452, 0.3699], ["O", 0.2501, 0.5063, 0.413], ["O", 0.0281, 0.8022, 0.1636], ["O", 0.4444, 0.5893, 0.4439], ["O", 0.0062, 0.696, 0.7135], ["Ta", 0.8249, 0.0095, 0.4838], ["O", 0.3042, 0.2557, 0.8065], ["Al", 0.0891, 0.3359, 0.9698], ["Ta", 0.4979, 0.365, 0.7388], ["O", 0.8156, 0.4067, 0.3822], ["O", 0.5263, 0.6795, 0.1952], ["Ta", 0.8665, 0.7236, 0.6281], ["O", 0.1316, 0.9145, 0.965], ["N", 0.5388, 0.7016, 0.675], ["O", 0.156, 0.2976, 0.5924], ["O", 0.703, 0.045, 0.5984], ["Ta", 0.4605, 0.21, 0.4506], ["O", 0.0476, 0.0877, 0.7811], ["N", 0.3401, 0.0319, 0.9412], ["Al", 0.0347, 0.8187, 0.4562], ["O", 0.7801, 0.2267, 0.7587], ["Ta", 0.2735, 0.1457, 0.0885], ["O", 0.4616, 0.2338, 0.6213], ["O", 0.6783, 0.9789, 0.8406], ["O", 0.8893, 0.6749, 0.9929], ["O", 0.8913, 0.1631, 0.4808], ["O", 0.218, 0.6391, 0.6059], ["Ta", 0.5623, 0.5404, 0.1107], ["Al", 0.1916, 0.3587, 0.4525], ["Ta", 0.8807, 0.3621, 0.7504], ["Al", 0.5538, 0.0647, 0.1965], ["O", 0.1729, 0.8636, 0.5245], ["Al", 0.0927, 0.6691, 0.225], ["N", 0.3703, 0.0421, 0.4527], ["O", 0.3364, 0.8315, 0.309], ["O", 0.2293, 0.6709, 0.8722], ["O", 0.3941, 0.7913, 0.5285], ["O", 0.2456, 0.8518, 0.7498], ["O", 0.1899, 0.0317, 0.2174], ["Al", 0.8931, 0.1922, 0.1211], ["O", 0.772, 0.8985, 0.1004], ["Ta", 0.1556, 0.2228, 0.7355], ["N", 0.4664, 0.96, 0.6998], ["N", 0.5568, 0.3673, 0.4145]]}, "notes_on_the_results": {"known_limit": "Against 12 measured cases on GaN and SiC, ten of this method's conduction edges were within about 0.8 eV, as often high as low. MgO's was about 3 eV too low, and that of an oxide of Al and Ti 1.5 eV too high. So a change in the barrier for electrons between insulators was no better than predicting none. "}, "run_times": ["r²SCAN and HSE06 on the channel's crystal in our DFT code (4 atoms): 11 s on 16 vCPUs (Intel Xeon).", "melt, quench and vibrations of the glass with PET-MAD, 6 runs (107 atoms): 2,196 to 2,547 s each on 4 vCPUs (AMD EPYC).", "r²SCAN relaxation of the glass in our DFT code, 6 runs (107 atoms): 166 to 390 s each on 16 vCPUs (AMD EPYC, Intel Xeon).", "levels of the glass in our DFT code, once with HSE06 and twice with dielectric-dependent PBE0, 6 runs (107 atoms): 155 to 775 s each on 16 vCPUs (AMD EPYC, Intel Xeon).", "melt and quench of the insulator on the channel with PET-MAD, 10 runs (289 atoms): 1,052 to 3,709 s each on 16 vCPUs (AMD EPYC, Intel Xeon).", "r²SCAN relaxation of the stack in our DFT code, 10 runs (379 atoms): 379 to 1,660 s each on 16 vCPUs (AMD EPYC, Intel Xeon)."]}